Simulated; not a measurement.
{"material": "amorphous SiO₂/largely crystalline HfO₂ with an oxide layer of 50% Be and 50% Ho, at 10.9×10¹⁴ cations/cm²", "family": "thinner and thicker dipole layers between amorphous silica and largely crystalline hafnia", "design": {"dopant": "Ho", "codopant": "Be", "share": 50, "cations": 12}, "added_cations_1e14_per_cm2": {"Be": 5.44, "Ho": 5.44}, "method": "Learned potentials made this structure. NEP89 quenched the two films, and PET-MAD relaxed them, and then, with every mass set to 25 u, melted the middle of the stack at 5000 K, held it at 3200 K for 4.5 ps, cooled it to 1400 K in 9 ps and then to 100 K, and relaxed it. r²SCAN in our DFT code at 500 eV (PAW, Γ point, dipole correction) then relaxed it for up to 12 steps, towards 0.12 eV/Å. Atoms tagged 0 stayed where the potentials put them, and those tagged 2 moved as one body. The undoped stacks' and crystalline oxides' values were calculated beforehand in our DFT code, with the same PAW files. A threshold shift is the vacuum step of a blank, which is the same stack with a layer of HfO₂, less this stack's. The learned potential is poor for open 4f shells, so it melted Y in place of Ho, and only the DFT relaxation tells the two apart. There Ho is trivalent, with its 4f electrons held in the core, so their levels are left out of the gap. The blank's layer has as many cations as this one. What HSE06 adds to the blank is taken from a blank with eight. No cell was tested for whether bonds still join the silica to the hafnia.", "check_against_measurements": "At this dose the method failed its check. With La, Al and Y, mean shifts from the blank were 0.37 V off, where predicting no shift gives 0.29, though the three came out in the measured order. From the stack with no layer, which wasn't the check's zero, they were 0.20 V off. The measured values were interpolated or scaled from other doses, and the other elements and quantities are unchecked at this one. No measured shift was compared for Be. No measured shift was compared for Ho.", "limits": "There is no silicon channel, gate metal or fixed charge, and the layer was put at the interface by hand. The potentials have no explicit long-range electrostatics. PET-MAD's energies favour large dipoles more than r²SCAN's do, so it probably exaggerates differences between layers. The slab's free faces can set its gap. The melt's height is fixed by an assumed volume for each oxide, which the added thickness mostly repeats.", "note": "This is one small glass. Its step scatters from glass to glass by 0.6 to 1.2 V, depending on the layer, so only the mean of many is a prediction. A state's shares are as our DFT code divides it among the atoms, and another division would give other shares.", "caution": "Some of these results are doubtful; see the notes after them.", "zero_of_the_shifts": "The blank only adds HfO₂ to HfO₂, which should shift nothing, yet its vacuum step lies 0.41 ± 0.05 V from that of the stack with no layer, for an unknown cause. So the zero of these shifts is unsure by about that much, and those from the blank were mostly more negative than the measured ones. This layer's mean shift is negative from the blank and positive from the stack with no layer, so the calculation doesn't show which way it moves a threshold.", "threshold_shift_of_all_cells_V": {"mean": -0.375, "standard_error": 0.075, "cells": 128, "mean_from_the_stack_with_no_layer": 0.035}, "r2SCAN": {"vacuum_step_hafnia_less_silica_eV": -1.711, "slab_gap_eV": 3.991, "highest_filled_state_shares": {"O": 0.94, "Si": 0.02, "Hf": 0.0, "Be": 0.02, "Ho": 0.01}, "lowest_empty_state_shares": {"O": 0.4, "Si": 0.0, "Hf": 0.6, "Be": 0.0, "Ho": 0.0}, "threshold_shift_V": -0.067, "largest_force_left_eV_per_angstrom": 0.309, "dopants": {"Be": {"effective_coordination_number": 3.36, "oxygen_bond_angstrom": 1.603, "share_of_its_oxygens_on_Si": 0.58, "share_of_its_oxygens_on_Hf": 0.42}, "Ho": {"effective_coordination_number": 4.87, "oxygen_bond_angstrom": 2.233, "share_of_its_oxygens_on_Si": 0.62, "share_of_its_oxygens_on_Hf": 0.42}}, "Si_O_Si_bridges": 38, "oxygens_on_one_Si": 20, "O_O_bonds": 0}, "structure_from_the_learned_potentials": {"cell_angstrom": [10.5, 10.5, 29.0], "elements": "O O O Si O O Si Si O O O O O O Si O O Si Si O O O Si O O Si Si Si Si O O O Si Si O O O O O O O O O Si O Si O O O O O O Si Si Si O Si O Si O Si O O Si O Si Si O O O O O O O Hf O O O Hf O O O Hf O O O O Hf Hf Hf O Hf Hf Hf O Hf Hf O Hf O Hf Hf O O O Hf Hf O O O O O Hf O O O Hf O O O Hf Hf O Hf O Hf Hf O O O O O O O O O Hf O O O O O O O O O Be Ho O O O Ho O Ho O Ho O O Ho O O Be O Ho Be O O O Be Be Be", "tags": "001010111011001110000110000011110101011110001100110011000111111100001100212122211211121222112121112111212212211112122212222121111112221122221212111111111111111111111111111", "positions_angstrom": [[1.993, 1.491, 8.674], [4.124, 2.274, 7.278], [1.999, 10.132, 15.234], [9.264, 4.665, 5.753], [8.707, 8.952, 9.889], [5.684, 2.677, 5.246], [4.885, 9.562, 9.265], [3.809, 2.201, 14.223], [7.982, 0.865, 10.053], [8.797, 4.752, 7.308], [7.656, 6.832, 11.067], [0.677, 5.568, 9.168], [2.145, 7.383, 7.738], [10.11, 0.345, 8.43], [5.325, 4.02, 9.953], [9.64, 7.618, 12.79], [3.834, 3.555, 9.38], [0.971, 0.713, 7.667], [4.201, 2.12, 5.672], [4.209, 0.537, 5.31], [8.827, 8.846, 5.763], [1.784, 9.823, 11.781], [8.684, 10.331, 9.015], [0.707, 1.694, 6.384], [6.186, 9.282, 5.742], [2.077, 8.446, 6.505], [9.853, 7.606, 6.073], [4.667, 9.713, 6.13], [2.257, 8.671, 10.817], [6.056, 8.449, 9.577], [8.798, 2.646, 12.195], [6.446, 4.571, 8.832], [0.854, 7.152, 8.702], [10.402, 2.721, 12.245], [7.365, 2.613, 7.377], [3.101, 1.387, 13.032], [4.688, 10.034, 7.719], [3.462, 9.071, 9.799], [1.828, 7.372, 14.209], [0.978, 8.18, 9.917], [10.357, 0.68, 16.394], [10.065, 7.369, 7.699], [2.804, 2.816, 5.099], [7.881, 3.848, 8.294], [5.328, 0.37, 10.103], [6.532, 1.233, 10.727], [1.689, 9.894, 7.11], [1.978, 3.761, 7.376], [9.839, 5.505, 11.29], [7.176, 9.204, 11.95], [3.549, 8.567, 5.83], [7.71, 10.076, 7.766], [3.138, 7.39, 13.222], [10.297, 4.541, 10.102], [2.926, 2.761, 8.244], [8.186, 3.61, 5.08], [1.425, 3.113, 5.99], [5.12, 4.796, 11.37], [8.815, 6.388, 12.137], [6.436, 1.263, 12.329], [7.328, 8.335, 10.597], [8.984, 3.754, 9.477], [6.266, 2.775, 10.42], [0.551, 9.79, 15.775], [9.304, 6.249, 5.336], [7.235, 2.443, 5.754], [7.643, 9.903, 6.156], [7.726, 0.898, 5.464], [8.207, 5.383, 13.274], [0.582, 3.306, 10.836], [0.268, 4.088, 5.42], [0.856, 7.983, 5.521], [8.307, 4.847, 23.867], [7.017, 1.309, 20.306], [1.762, 3.094, 23.491], [7.34, 0.664, 17.853], [8.304, 1.347, 23.863], [0.291, 10.095, 22.106], [9.677, 8.344, 22.393], [4.278, 2.873, 18.297], [4.655, 10.218, 18.462], [0.289, 3.096, 22.104], [8.348, 6.752, 19.592], [4.697, 3.442, 13.594], [4.894, 1.103, 14.937], [3.014, 10.102, 21.908], [3.923, 6.541, 18.348], [1.763, 10.095, 23.494], [1.763, 6.593, 23.487], [7.014, 6.594, 23.495], [4.214, 1.37, 20.316], [2.863, 3.069, 19.759], [4.429, 8.347, 22.39], [2.986, 10.156, 19.789], [3.057, 8.347, 23.86], [8.337, 10.122, 19.742], [5.302, 8.115, 18.475], [10.114, 6.508, 15.292], [7.01, 3.094, 23.492], [7.148, 8.636, 19.103], [8.297, 2.991, 19.826], [0.274, 4.701, 18.147], [0.614, 1.346, 23.92], [1.986, 10.419, 18.012], [3.058, 4.844, 23.858], [9.677, 1.345, 22.392], [0.38, 1.307, 18.507], [5.866, 8.348, 23.92], [5.539, 3.094, 22.102], [2.823, 2.578, 15.466], [9.317, 8.314, 20.358], [1.712, 1.36, 20.06], [5.744, 1.495, 18.833], [3.016, 6.596, 21.904], [4.131, 4.766, 20.2], [5.542, 6.596, 22.105], [4.424, 1.344, 22.392], [0.616, 4.848, 23.917], [1.493, 6.147, 17.364], [8.265, 10.095, 21.909], [7.012, 10.095, 23.492], [9.675, 4.845, 22.392], [8.308, 8.345, 23.865], [5.208, 4.773, 18.278], [0.616, 8.342, 23.918], [2.595, 6.603, 19.802], [9.66, 4.608, 14.696], [9.554, 2.925, 18.219], [4.584, 8.362, 16.611], [9.533, 6.377, 18.003], [4.825, 5.058, 16.443], [8.264, 6.595, 21.909], [0.292, 6.594, 22.098], [5.865, 4.845, 23.917], [4.185, 8.338, 20.217], [9.553, 1.4, 20.239], [4.428, 4.845, 22.388], [5.863, 1.344, 23.918], [3.01, 3.09, 21.905], [3.056, 1.346, 23.868], [9.171, 4.854, 20.134], [8.261, 3.098, 21.908], [0.548, 8.539, 16.883], [5.544, 10.096, 22.099], [3.83, 5.945, 13.619], [8.146, 3.272, 14.997], [1.716, 3.1, 16.327], [8.272, 1.311, 15.964], [6.503, 6.281, 18.828], [4.197, 8.548, 13.641], [10.03, 9.991, 18.695], [5.77, 10.046, 13.483], [0.346, 3.769, 13.418], [6.982, 3.416, 12.962], [2.758, 7.372, 11.648], [3.663, 10.404, 16.346], [1.689, 8.38, 19.507], [0.419, 3.981, 16.18], [9.23, 9.932, 12.809], [7.771, 10.47, 14.407], [0.37, 1.194, 12.595], [0.152, 7.582, 14.171], [10.237, 9.156, 14.545], [3.34, 6.518, 15.983], [4.362, 4.771, 12.774], [1.547, 4.833, 19.775], [1.681, 2.938, 17.968], [6.739, 3.398, 18.649], [0.129, 6.988, 16.742], [1.866, 0.638, 12.546], [0.827, 9.095, 18.337]]}, "structure_after_r2SCAN": {"cell_angstrom": [10.5, 10.5, 29.0], "elements": "O O O Si O O Si Si O O O O O O Si O O Si Si O O O Si O O Si Si Si Si O O O Si Si O O O O O O O O O Si O Si O O O O O O Si Si Si O Si O Si O Si O O Si O Si Si O O O O O O O Hf O O O Hf O O O Hf O O O O Hf Hf Hf O Hf Hf Hf O Hf Hf O Hf O Hf Hf O O O Hf Hf O O O O O Hf O O O Hf O O O Hf Hf O Hf O Hf Hf O O O O O O O O O Hf O O O O O O O O O Be Ho O O O Ho O Ho O Ho O O Ho O O Be O Ho Be O O O Be Be Be", "tags": "001010111011001110000110000011110101011110001100110011000111111100001100212122211211121222112121112111212212211112122212222121111112221122221212111111111111111111111111111", "positions_angstrom": [[1.993, 1.491, 8.674], [4.124, 2.274, 7.278], [1.917, 10.181, 15.013], [9.264, 4.665, 5.753], [8.687, 8.958, 9.875], [5.684, 2.677, 5.246], [4.842, 9.643, 9.279], [3.755, 2.226, 14.133], [8.006, 0.879, 10.05], [8.797, 4.752, 7.308], [7.592, 6.851, 11.031], [0.694, 5.557, 9.139], [2.145, 7.383, 7.738], [10.11, 0.345, 8.43], [5.343, 4.059, 9.911], [9.665, 7.574, 12.668], [3.851, 3.563, 9.369], [0.971, 0.713, 7.667], [4.201, 2.12, 5.672], [4.209, 0.537, 5.31], [8.827, 8.846, 5.763], [1.596, 9.8, 11.832], [8.684, 10.34, 9.002], [0.707, 1.694, 6.384], [6.186, 9.282, 5.742], [2.077, 8.446, 6.505], [9.853, 7.606, 6.073], [4.667, 9.713, 6.13], [2.237, 8.731, 10.848], [5.98, 8.503, 9.629], [8.775, 2.744, 12.118], [6.463, 4.618, 8.796], [0.854, 7.152, 8.702], [10.374, 2.744, 12.18], [7.365, 2.613, 7.377], [3.015, 1.432, 12.951], [4.688, 10.034, 7.719], [3.383, 9.276, 9.831], [1.892, 7.334, 14.174], [1.001, 8.125, 9.96], [10.342, 0.499, 16.292], [10.065, 7.369, 7.699], [2.804, 2.816, 5.099], [7.881, 3.848, 8.294], [5.347, 0.462, 10.052], [6.558, 1.297, 10.684], [1.689, 9.894, 7.11], [1.978, 3.761, 7.376], [9.761, 5.476, 11.185], [7.21, 9.236, 11.94], [3.549, 8.567, 5.83], [7.71, 10.076, 7.766], [3.248, 7.489, 13.27], [10.3, 4.514, 10.037], [2.926, 2.761, 8.244], [8.186, 3.61, 5.08], [1.425, 3.113, 5.99], [5.149, 4.843, 11.32], [8.778, 6.372, 12.05], [6.423, 1.323, 12.284], [7.298, 8.364, 10.58], [9.015, 3.68, 9.427], [6.326, 2.84, 10.375], [0.562, 9.651, 15.638], [9.304, 6.249, 5.336], [7.235, 2.443, 5.754], [7.643, 9.903, 6.156], [7.726, 0.898, 5.464], [8.161, 5.4, 13.207], [0.595, 3.297, 10.786], [0.268, 4.088, 5.42], [0.856, 7.983, 5.521], [8.302, 4.519, 23.617], [6.989, 0.967, 20.041], [1.758, 2.766, 23.241], [7.411, 0.367, 17.63], [8.3, 1.02, 23.612], [0.286, 9.767, 21.855], [9.673, 8.016, 22.142], [4.265, 2.553, 18.062], [4.678, 9.858, 18.117], [0.284, 2.768, 21.854], [8.319, 6.464, 19.365], [4.694, 3.43, 13.48], [4.749, 1.043, 14.882], [3.009, 9.774, 21.658], [3.932, 6.142, 18.125], [1.759, 9.767, 23.243], [1.759, 6.266, 23.236], [7.009, 6.266, 23.244], [4.252, 1.02, 20.05], [2.865, 2.763, 19.525], [4.425, 8.019, 22.139], [3.03, 9.838, 19.511], [3.053, 8.019, 23.609], [8.341, 9.798, 19.471], [5.306, 7.735, 18.225], [10.18, 6.396, 15.15], [7.006, 2.766, 23.241], [7.172, 8.297, 18.808], [8.251, 2.634, 19.584], [0.186, 4.431, 18.047], [0.61, 1.018, 23.669], [2.023, 10.135, 17.775], [3.053, 4.516, 23.607], [9.672, 1.017, 22.142], [0.401, 1.018, 18.323], [5.862, 8.021, 23.669], [5.535, 2.766, 21.851], [2.762, 2.874, 15.241], [9.306, 8.003, 20.117], [1.746, 1.042, 19.848], [5.723, 1.135, 18.536], [3.011, 6.268, 21.653], [4.146, 4.424, 19.976], [5.537, 6.269, 21.855], [4.42, 1.016, 22.141], [0.612, 4.52, 23.667], [1.484, 5.885, 17.319], [8.26, 9.767, 21.658], [7.008, 9.767, 23.241], [9.671, 4.517, 22.142], [8.303, 8.017, 23.615], [5.246, 4.412, 18.046], [0.612, 8.014, 23.668], [2.57, 6.27, 19.527], [9.604, 4.565, 14.58], [9.512, 2.597, 17.996], [4.54, 7.87, 16.4], [9.517, 6.144, 17.786], [4.935, 4.732, 16.218], [8.259, 6.267, 21.659], [0.287, 6.266, 21.847], [5.861, 4.517, 23.666], [4.216, 8.011, 19.953], [9.542, 1.089, 20.009], [4.424, 4.517, 22.137], [5.859, 1.016, 23.668], [3.006, 2.763, 21.654], [3.052, 1.019, 23.617], [9.163, 4.526, 19.854], [8.257, 2.771, 21.657], [0.651, 8.335, 16.675], [5.539, 9.768, 21.848], [3.983, 6.032, 13.575], [8.07, 3.257, 14.902], [1.615, 2.993, 16.168], [8.364, 1.339, 15.912], [6.492, 5.94, 18.643], [4.197, 8.734, 13.798], [10.085, 9.687, 18.516], [5.938, 10.142, 13.462], [0.351, 3.798, 13.334], [6.964, 3.446, 12.936], [2.961, 7.535, 11.677], [3.689, 9.859, 15.916], [1.724, 8.091, 19.29], [0.27, 3.802, 16.068], [9.328, 9.879, 12.705], [7.889, 10.552, 14.301], [0.285, 1.215, 12.592], [0.179, 7.5, 14.057], [10.204, 9.029, 14.445], [3.339, 6.049, 15.838], [4.421, 4.807, 12.708], [1.526, 4.505, 19.629], [1.631, 2.7, 17.775], [6.753, 3.028, 18.342], [0.183, 6.782, 16.612], [1.778, 0.639, 12.583], [0.888, 8.836, 18.14]]}, "notes_on_the_results": {"known_limit": "Where our DFT code holds a lanthanide's 4f shell in the core, it uses pslibrary's PAW files with an added f projector. That projector was set by agreement with VASP, so a repeat in VASP isn't wholly independent. "}, "run_times": ["melt and quench of 2 cells with the learned potential PET-MAD, 64 runs (171 atoms): 2,297 to 5,352 s each on 4 vCPUs (AMD EPYC, Intel Xeon).", "r²SCAN relaxation in our DFT code, 128 runs (171 atoms): 134 to 730 s each on 16 vCPUs (AMD EPYC, Intel Xeon).", "HSE06 single point in our DFT code, 4 runs (171 atoms): 404 to 484 s each on 16 vCPUs (AMD EPYC)."]}